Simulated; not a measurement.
{"formula": "Zr2PdAu", "space_group": "P4/mmm", "property": "plasma frequency and Fermi velocity", "method": {"name": "r²SCAN", "program": "The DFT code and BoltzTraP2 26.3.1", "known_error": "In our tests on 28 metals, its plasma frequencies missed the measured ones by 13% in the median and were mostly too high, most of all in the magnets Fe and FeSn, at 1.7 and 2.6 times the measured."}, "notes": ["BoltzTraP2 interpolated the bands from 252 irreducible k-points. The sums over the Fermi surface are at 300 K, without spin–orbit coupling. The plasma frequency is Drude's, unscreened. All electrons are taken to have one mean free path λ, which isn't calculated. Correlations that make electrons heavier are left out."], "caution": "The crystal's structure or ground state is in some doubt; see the notes after the results.", "structure": {"cell": {"a": 4.337, "c": 4.006}, "sites": [["Zr", "2e", 0, 0.5, 0.5], ["Pd", "1a", 0, 0, 0], ["Au", "1c", 0.5, 0.5, 0]], "relaxed_in": "r²SCAN", "starting_structure": "a calculated one from the Alexandria database"}, "values": {"plasma_frequency_eV": 6.51, "rms_fermi_velocity_1e5_m_per_s": 5.72, "resistivity_times_mean_free_path_1e-16_ohm_m2": 6.92, "lowest_plasma_frequency_eV": 6.35, "highest_plasma_frequency_eV": 6.59, "resistivity_times_mean_free_path_along_best_axis_1e-16_ohm_m2": 6.66, "resistivity_times_mean_free_path_along_worst_axis_1e-16_ohm_m2": 7.5}, "ground_state": {"method": "r²SCAN", "program": "dft", "energy_above_hull_meV_per_atom": 91, "magnetic_order": "none"}, "notes_on_the_results": {"notes": ["The plasma frequency is 6.59 eV in the ab plane and 6.35 along c, with a root mean square of 6.51. On their own k-mesh, these sums have 0.93 states per eV and atom at the Fermi level.", "The resistivity times λ is 6.66 × 10⁻¹⁶ Ω m² in the ab plane and 7.50 along c, with a harmonic mean of 6.92.", "The remaining notes are on the crystal's structure and ground state.", "Another structure of this formula, one built by analogy with a form of Er₂PtAu, in space group Pmc2_1, lies 71 meV per atom below the crystal."]}, "run_times": {"this_property": ["r²SCAN single point with band energies, 3 runs (4 atoms, 588 k-points): from 7 s (bands at 105 k-points) to 8 s (bands at 320 k-points) on 4 vCPUs (AMD EPYC), summing to 23 s.", "BoltzTraP2, band interpolation and Boltzmann transport, 2 runs (4 atoms, 6 bands): 11 s (105 irreducible k-points) and 13 s (252 irreducible k-points) on 4 vCPUs (Intel Xeon).", "Together these used 3.1 vCPU-minutes."]}}